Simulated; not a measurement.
{"reaction": "FeF2 → FeF + F", "what": "Loss of F from iron difluoride as a radical, in the gas", "about": "Each species is calculated as one uncharged molecule in vacuum, in its lowest form found, whatever its form in a real solid, liquid or vapour. Molecules are chosen to fill series, and some have never been made.", "series": ["Loss of F from MF2 as a radical, in the gas", "Loss of X from FeX2 as a radical, in the gas", "Loss of F from FeFₙ as a radical, in the gas"], "method": {"program": "The DFT code, in Gaussian basis sets, with all electrons and scalar relativity (X2C).", "structures": "Shapes, conformers and spins were searched with the learned potential OrbMol-v2. The lowest few of each spin were then relaxed in PBE0-D3(BJ), which also gave the harmonic vibrations. That used x2c-TZVPPall on C and H, and the energies' basis on other atoms.", "energies": "Single points on those structures, each with a search for lower electronic states, in x2c-TZVPPall (quadruple zeta from K on) with added diffuse functions, and with no counterpoise correction. Open shells are unrestricted, and so is a singlet where that lowers it. Each species has the spin that is lowest in ωB97M-V, which is the main method. ωB97M(2) is a double hybrid. Its second-order term can fail badly for a partly filled d shell, above all in the first row.", "CCSD(T)": "On restricted Hartree–Fock orbitals, in x2c-TZVPPall, plus MP2's change on going to x2c-QZVPPall with added diffuse functions. Hf to Hg instead have cc-pwCVTZ-PP and cc-pwCVQZ-PP, with core potentials. The valence is correlated, with any shells just under it, and the rest is frozen. It isn't extrapolated to a complete basis.", "thermal_terms": "An ideal gas at 1 bar, of rigid rotors with PBE0-D3(BJ)'s unscaled harmonic vibrations. The entropy of modes under about 100 cm⁻¹ is damped by Grimme's formula. Only one conformer counts, so entropies and free energies of floppy molecules are rough. All the methods share these terms, and the spin–orbit shift.", "charges_and_bond_orders": "Intrinsic charges and spin populations come from the DFT code's own form of intrinsic atomic orbitals, and bond orders are Wiberg–Mayer indices in similar orbitals.", "spin_orbit_coupling": "Only degenerate radicals' first-order lowering is counted, from their PBE0 orbitals, or for a free atom from the DFT code's built-in PBE atom."}, "check_against_measurements": "On 30 measured transition metals' bond enthalpies (nearly all to F, Cl or methyl, and none of them to Zr or Hf), ωB97M-V is off by a mean of 18 kJ/mol (4.8%), and passes the marks that were set beforehand. Its changes between like molecules are 23% off, and 47 of the 49 clear ones have the right sign. The other methods' mean errors are PBE0-D3(BJ) 3.7%, r²SCAN-D4 6.2%, ωB97M(2) 5.3%, CCSD(T) 3.8% on 25. CCSD(T)'s leaves out 1 case with a free Cu atom or opposed spins, withheld by a rule made after this check showed that such values can be far off.", "check_of_the_search": "Of 139 random reactions that were searched again, with 2.5 times the effort and other random starts, 0 of 263 species and 2 of 32 saddles came out over 4 kJ/mol lower. The largest fall in a barrier was 41 kJ/mol (13%). The reaction enthalpies moved by a mean of 0.1 kJ/mol (0.04%). That leaves out 1 whose repeat hadn't ended.", "doubts": ["Some of these results are doubtful; see the notes after them."], "products_less_reactants": {"enthalpy_at_298_K_kJ_per_mol": {"ωB97M-V": 564.1, "PBE0-D3(BJ)": 542.4, "r²SCAN-D4": 559.0, "ωB97M(2)": 551.3, "CCSD(T)": 558.6}, "agreement": "The 5 values agree on its sign. They span 22 kJ/mol, or 4% of ωB97M-V's.", "its_parts_kJ_per_mol": {"ωB97M-V electronic energy": 568.8, "spin–orbit shift": -1.7, "PBE0-D3(BJ) zero-point energy": -6.1, "heating to 298 K": 3.0}, "PBE0-D3(BJ)_entropy_at_298_K_J_per_mol_K": 132, "ωB97M-V_Gibbs_energy_at_1_bar_kJ_per_mol": {"298 K": 525, "500 K": 498, "700 K": 471}, "D3(BJ)_dispersion's_part_of_PBE0's_value_kJ_per_mol": 1.1}, "the_broken_bond_in_PBE0-D3(BJ)": {"ligand": "F", "distances_Å": {"Fe–F": 1.748}, "bond_order": 0.54, "relaxed_force_constant_N_per_m": 406, "ligand's_intrinsic_charge_e": -0.7, "ligand's_Bader_charge_e": -0.72, "electronic_energy_to_part_the_unrelaxed_fragments_kJ_per_mol": 548, "their_relaxation_afterwards_kJ_per_mol": {"the rest": -1, "the ligand": 0}}, "ceilings_on_the_rate": {"method": "A rough ceiling, as no path was searched: the equilibrium constant, times the rate at which the two products would rejoin if every collision of hard spheres 5 Å across did so, and at most kT/h. A barrier to rejoining, a change of spin or the need to line up makes the real rate lower, perhaps by powers of ten. It's the forward rate alone, in the high-pressure limit, so a small molecule at a reactor's pressure can be far slower, and a surface far faster. The rates aren't checked against measurements, and an error of 10 kJ/mol changes one 8-fold at 300 °C. The methods share their entropies, whose error can be tenfold too, and isn't in the spread.", "200 °C": {"log10_of_the_rate_per_s": {"ωB97M-V": -45.4, "PBE0-D3(BJ)": -43.0, "r²SCAN-D4": -44.8, "ωB97M(2)": -43.9, "CCSD(T)": -44.7}, "spread_across_methods_in_powers_of_ten": 2.4, "in_ωB97M-V": {"set_by": "the products' parting", "ΔH_kJ_per_mol": 564, "log10_of_the_prefactor_of_exp(−ΔH/RT)_per_s": 16.9}}, "300 °C": {"log10_of_the_rate_per_s": {"ωB97M-V": -34.5, "PBE0-D3(BJ)": -32.5, "r²SCAN-D4": -34.0, "ωB97M(2)": -33.3, "CCSD(T)": -34.0}, "spread_across_methods_in_powers_of_ten": 2.0, "in_ωB97M-V": {"set_by": "the products' parting", "ΔH_kJ_per_mol": 564, "log10_of_the_prefactor_of_exp(−ΔH/RT)_per_s": 16.9}}, "400 °C": {"log10_of_the_rate_per_s": {"ωB97M-V": -26.9, "PBE0-D3(BJ)": -25.2, "r²SCAN-D4": -26.5, "ωB97M(2)": -25.9, "CCSD(T)": -26.5}, "spread_across_methods_in_powers_of_ten": 1.7, "in_ωB97M-V": {"set_by": "the products' parting", "ΔH_kJ_per_mol": 564, "log10_of_the_prefactor_of_exp(−ΔH/RT)_per_s": 16.9}}}, "species": [{"species": "FeF2", "name": "iron difluoride", "formula": "F2Fe", "spin": "quintet", "⟨S²⟩_in_ωB97M-V": 6.009, "spins_tried": ["singlet", "triplet", "quintet"], "starts_relaxed": {"by the learned potential": 22, "by DFT, until clearly higher": 9}, "in_PBE0-D3(BJ)": {"bonds_to_the_centre": [{"ligand": "F", "count": 2, "distances_Å": {"Fe–F": 1.748}, "bond_order": 0.54, "relaxed_force_constant_N_per_m": 406, "ligand's_intrinsic_charge_e": -0.7}], "angles_degrees": {"F–Fe–F": [180]}, "centre's_charge_e": {"intrinsic": 1.4, "Bader": 1.44}, "centre's_intrinsic_spin_population": 3.8, "dipole_moment_D": 0.0, "highest_filled_level_eV": -8.04, "orbital_gap_eV": 4.74, "zero_point_energy_kJ_per_mol": 10.0, "entropy_at_298_K_J_per_mol_K": 268, "strongest_harmonic_infrared_bands_[cm⁻¹,km/mol]": [[147, 78], [767, 236]], "atoms_Å": "Fe 0.000 0.000 0.000; F -1.435 0.431 0.900; F 1.435 -0.430 -0.900"}}, {"species": "FeF", "name": "iron monofluoride", "formula": "FFe", "spin": "sextet", "⟨S²⟩_in_ωB97M-V": 8.754, "spins_tried": ["doublet", "quartet", "sextet"], "electronic_energies_of_other_low_spins_over_this_one_kJ_per_mol": {"broken-symmetry quartet (a mixture of spins, with ⟨S²⟩ = 4.41 in ωB97M-V)": {"ωB97M-V": 2.1, "PBE0-D3(BJ)": 32.6, "r²SCAN-D4": 28.3, "ωB97M(2)": 22.8}}, "starts_relaxed": {"by the learned potential": 26, "by DFT, until clearly higher": 3}, "in_PBE0-D3(BJ)": {"bonds_to_the_centre": [{"ligand": "F", "count": 1, "distances_Å": {"Fe–F": 1.777}, "bond_order": 0.5, "relaxed_force_constant_N_per_m": 362, "ligand's_intrinsic_charge_e": -0.77}], "centre's_charge_e": {"intrinsic": 0.77, "Bader": 0.74}, "centre's_intrinsic_spin_population": 4.77, "dipole_moment_D": 2.17, "highest_filled_level_eV": -5.96, "orbital_gap_eV": 2.97, "zero_point_energy_kJ_per_mol": 3.9, "entropy_at_298_K_J_per_mol_K": 241, "strongest_harmonic_infrared_bands_[cm⁻¹,km/mol]": [[658, 129]], "atoms_Å": "Fe 0.000 0.000 0.000; F 0.114 0.499 1.701"}}, {"species": "F", "name": "fluorine atom", "formula": "F", "smiles": "[F]", "spin": "doublet", "⟨S²⟩_in_ωB97M-V": 0.752}], "notes_on_the_results": {"doubts": ["In ωB97M-V the broken-symmetry quartet (a mixture of spins, with ⟨S²⟩ = 4.41 in ωB97M-V) of FeF is only 2 kJ/mol higher, which is too little to be sure of its spin."]}, "run_times": ["search over shapes, conformers and spins, with the learned potential OrbMol-v2, 2 runs (2 to 3 atoms): 14 to 16 s each on 4 vCPUs (AMD EPYC).", "PBE0-D3(BJ) relaxations and vibrations, in the DFT code, 3 runs (1 to 3 atoms): 4 to 855 s each on 4 vCPUs (AMD EPYC).", "single points in four functionals, with PBE0's charges and bond orders, in the DFT code, 4 runs (1 to 3 atoms): 3 to 155 s each on 4 vCPUs (AMD EPYC).", "CCSD(T) in a triple-zeta basis, and MP2 in a quadruple-zeta one, in the DFT code, 3 runs (1 to 3 atoms): 4 to 42 s each on 4 vCPUs (AMD EPYC).", "PBE0-D3(BJ) single points of the two unrelaxed fragments, in the DFT code (2 atoms): 10 s on 4 vCPUs (AMD EPYC)."]}